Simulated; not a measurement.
{"formula": "Ba2Sr6Mg", "space_group": "Immm", "property": "magnetic moments under pressure", "method": {"name": "r²SCAN, from cells of slightly less and more volume with the shape and atoms relaxed, at 0 K", "program": "dft", "known_error": "In our tests of r²SCAN on three strongly magnetic metals, the net moment's fall with pressure was within 12% of the measured one in two of them, but three times too small in YFe₂, and in 29 crystals whose d ln m/d ln V was 1 or more, another meta-GGA found no magnetic order in half, and typically differed by a factor of two in the rest."}, "caution": "Some of these results are doubtful; see the notes after them.", "structure": {"cell": {"a": 4.35, "b": 12.56, "c": 18.48}, "sites": [["Ba", "4i", 0, 0, 0.3685], ["Sr", "4g", 0, 0.2446, 0], ["Sr", "8l", 0, 0.3459, 0.3205], ["Mg", "2b", 0, 0.5, 0.5]], "relaxed_in": "r²SCAN", "starting_structure": "a calculated one from the Alexandria database"}, "values": {"log_moment_slope_with_log_volume": -0.05, "hydrostatic_bulk_modulus_GPa": 11.2}, "ground_state": {"method": "r²SCAN", "program": "dft", "energy_above_hull_meV_per_atom": 84, "magnetic_order": "antiferromagnetic"}, "notes_on_the_results": {"notes": ["With 2% less and more volume (steps of 0.02 in ln V), and the shape and atoms relaxed, in the same magnetic order, the pressure changes by +0.23 and −0.22 GPa, which is a bulk modulus of 11.2 GPa. Each 1% of volume changes a by 0.36%, b by 0.31% and c by 0.33%.", "The integral of the spin density's size, which is 0.54 μB per atom, changes by +0.08% when squeezed and by −0.11% when stretched, so d ln m/d ln V is −0.05.", "Its elastic constants didn't settle whether the structure is mechanically stable, and these results are for it with its symmetry kept.", "The remaining notes are on the crystal's structure and ground state.", "DFT often gives a metal weak moments that the real one lacks, so this one's may not be real."]}, "run_times": {"this_property": ["r²SCAN relaxation in a fixed cell, 8 runs (18 atoms, 96 k-points, spin-polarised): from 88 s (2 steps) to 3.5 min (3 steps) on 16 vCPUs (Intel Xeon), summing to 18 min."]}}